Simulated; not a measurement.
{"formula": "TiPt", "space_group": "Pmma", "property": "Bader charges", "method": {"name": "r²SCAN, with Bader's analysis of the density", "program": "our DFT code", "known_error": "In our tests on over 100 crystals, our DFT code's and VASP's mean charges of an element differed by 0.01 e in the median, and by about 0.3 e at most, in perchlorates, where our DFT code's match a calculation with all the electrons."}, "notes": ["A Bader charge is not an oxidation state: in a salt it's usually smaller, and in an alloy it also counts how the atoms share the space.", "Our own script averages the atoms' charges, and gives any maximum of the density on a bond between two like atoms of a non-metal or metalloid to those atoms.", "Electrons between the atoms, as in an electride, count as an atom's unless the density has a maximum there.", "The values leave out spin–orbit coupling.", "The remaining notes are on the crystal's structure and ground state.", "A real form can lie above another if it is made at high pressure or temperature. DFT can also misrank two forms, as r²SCAN puts rutile above anatase, and hcp Co above bcc."], "caution": "The crystal's structure or ground state is in some doubt; see the notes after the results.", "values": {"mean_charges_e": {"Ti": 1.48, "Pt": -1.48}, "mean_basin_volumes_Å3": {"Ti": 9.6, "Pt": 21.3}}, "structure": {"cell": {"a": 4.594, "b": 2.774, "c": 4.854}, "sites": [["Ti", "2e", 0.25, 0, 0.1992], ["Pt", "2f", 0.25, 0.5, 0.687]], "relaxed_in": "r²SCAN", "starting_structure": "a calculated one from the Materials Project"}, "ground_state": {"method": "r²SCAN", "program": "our DFT code", "energy_above_hull_meV_per_atom": 7, "magnetic_order": "antiferromagnetic", "kind_of_order_is_decided_in_this_method": false}, "notes_on_the_results": {"notes": ["The remaining notes are on the crystal's structure and ground state.", "The crystal lies 7 meV per atom above another structure of this formula, one built by analogy in space group P2_1/m.", "The magnetic order is undecided, since the lowest states are too close to rank with confidence. DFT often gives a metal weak moments that the real one lacks, so this one's may not be real."]}, "run_times": {"this_property": ["Our DFT code, r²SCAN single point with Bader charges (8 atoms, 1,700 k-points, spin-polarised): 46 s on 16 vCPUs (Intel Xeon)."]}}